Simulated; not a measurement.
{"formula": "Ba6Ni5O15", "space_group": "R32", "property": "dielectric response", "method": {"name": "PBEsol+U (U = 6.2 eV on Ni) perturbation theory, at 0 K, in its magnetic order", "program": "dft", "known_error": "In our tests of PBEsol on magnetic insulators, nearly all with a U, the electronic permittivity was typically 17% above the measured one (17 crystals, whose mean errors ran from 5 to 40%), and the static one typically 15% off, mostly too high, and at worst by about 43% (19, many measured at room temperature)."}, "notes": ["The indices and the reflectance, at normal incidence, hold well below the gap and above the vibrations, and the polarisability is by Clausius and Mossotti's relation. A single permittivity is a mean over directions, and the single index and the reflectance follow from the mean electronic permittivity. The principal indices are listed lowest first, and the birefringence is their spread.", "Tensors have x along a and y in the plane of a and b, and a Born tensor is that of the atom at its site's listed position, with a row for each direction of the field. An element's sites are numbered in the structure's order.", "The listed frequencies are harmonic, at Γ and transverse, with each degenerate set given once. Stability away from Γ wasn't calculated.", "The static permittivity is for a cell that keeps its shape, so it leaves out any part from a piezoelectric strain.", "The remaining notes are on the crystal's structure and ground state.", "In our tests on oxides of divalent Mn or Ni, the gap in r²SCAN with a U was mostly too narrow, by up to 1.8 eV.", "r²SCAN+U can choose the wrong magnetic order, or give one to a crystal that really has none."], "caution": "Some of these results are doubtful; see the notes after them.", "values": {"static_permittivity": 19.6, "electronic_permittivity": 6.21, "ionic_permittivity": 13.3, "refractive_index": 2.49, "principal_refractive_indices": [2.33, 2.33, 2.789], "birefringence": 0.46, "reflectance_below_the_gap": 0.183, "electronic_polarisability_Å3_per_formula_unit": 53.6, "static_permittivity_tensor": [[16.3, 0, 0], [0, 16.3, 0], [0, 0, 26.1]], "electronic_permittivity_tensor": [[5.43, 0, 0], [0, 5.43, 0], [0, 0, 7.78]], "born_charges_e": [{"site": "Ba1", "mean": 3.07, "tensor": [[3.09, 0, 0], [0, 3.35, -0.2], [0, -0.19, 2.78]]}, {"site": "Ba2", "mean": 3.01, "tensor": [[3.24, 0, 0], [0, 3.49, 0.6], [0, 0.67, 2.29]]}, {"site": "Ni1", "mean": 2.34, "tensor": [[1.12, 0, 0], [0, 1.12, 0], [0, 0, 4.8]]}, {"site": "Ni2", "mean": 2.16, "tensor": [[1.31, 0.05, 0], [-0.05, 1.31, 0], [0, 0, 3.87]]}, {"site": "Ni3", "mean": 2.34, "tensor": [[1.24, 0.06, 0], [-0.06, 1.24, 0], [0, 0, 4.53]]}, {"site": "O1", "mean": -1.86, "tensor": [[-2.07, 0, 0], [0, -0.95, 0.01], [0, -0.06, -2.56]]}, {"site": "O2", "mean": -2.06, "tensor": [[-1.52, 0.56, -0.03], [0.46, -2.17, -0.01], [0.09, -0.23, -2.5]]}, {"site": "O3", "mean": -1.94, "tensor": [[-1.57, 0.38, 0.12], [0.39, -1.9, -0.29], [0.39, -0.66, -2.36]]}], "infrared_active_frequencies_cm-1": [68, 78, 83, 95, 102, 107, 111, 113, 125, 144, 158, 158, 163, 168, 178, 196, 234, 264, 264, 297, 325, 344, 367, 391, 399, 399, 405, 422, 429, 466, 480, 543, 547, 563, 570, 594, 603, 610, 616], "permittivity_that_each_adds": [0.53, 0.38, 0.16, 0.89, 0.42, 0.55, 1.08, 0.0, 0.8, 1.5, 0.07, 0.88, 2.27, 1.99, 0.03, 0.0, 0.0, 0.15, 0.01, 0.0, 0.0, 0.01, 0.0, 0.07, 0.0, 0.01, 0.0, 0.02, 0.02, 0.49, 0.0, 0.01, 0.4, 0.01, 0.06, 0.03, 0.24, 0.23, 0.05], "other_optical_frequencies_cm-1": [87, 127, 185, 235, 313, 398, 469, 496, 587, 626, 637], "highest_polar_longitudinal_frequency_cm-1": 652}, "structure": {"cell": {"a": 9.937, "c": 12.726}, "sites": [["Ba", "9d", 0.6487, 0, 0], ["Ba", "9e", 0.3356, 0, 0.5], ["Ni", "3a", 0, 0, 0], ["Ni", "6c", 0, 0, 0.2099], ["Ni", "6c", 0, 0, 0.4049], ["O", "9e", 0.8564, 0, 0.5], ["O", "18f", 0.0076, 0.1499, 0.6865], ["O", "18f", 0.014, 0.8596, 0.1239]], "relaxed_in": "r²SCAN+U (U = 2.4 eV on Ni)", "starting_structure": "a calculated one from the Materials Project"}, "ground_state": {"method": "r²SCAN+U", "program": "dft", "energy_above_hull_meV_per_atom": 0, "magnetic_order": "ferromagnetic", "kind_of_order_is_decided_in_this_method": false}, "notes_on_the_results": {"notes": ["Perturbation theory here doesn't take r²SCAN+U with spin, so the crystal was relaxed again in PBEsol+U, with a U of 6.2 eV on Ni. These results are for that crystal, and the structure that is given is the one from which it began. The new cell is 2.4% smaller, and its gap on the k-mesh is 1.23 eV.", "Of the 13.3 that the ions add to the mean permittivity, 2.27 comes from the vibration at 163 cm⁻¹ (kinetic energy 53% Ni, 28% Ba and 19% O), 1.99 from that at 168 cm⁻¹ (40% Ba, 38% Ni and 22% O) and 1.50 from that at 144 cm⁻¹ (46% Ba, 36% O and 18% Ni). The lowest vibration that adds 0.1 or more is at 68 cm⁻¹ (95% Ba), and adds 0.53. The polar vibrations' mean frequency, weighted by what each adds and taken over inverse squares, is 129 cm⁻¹.", "The lowest optical vibration's kinetic energy is 95% Ba, and the highest one's 85% O and 15% Ni.", "With so narrow a gap the electronic permittivity can be far off.", "The remaining notes are on the crystal's structure and ground state.", "The magnetic order is undecided, since the lowest states are too close to rank with confidence. The spins lie 7.1 Å or more apart and hardly couple, so they would be paramagnetic at all but the lowest temperatures."]}, "run_times": {"this_property": ["PBEsol+U single point, 2 runs (26 atoms, spin-polarised): 1.9 min (32 k-points) and 2.5 min (108 k-points) on 4 vCPUs (Intel Xeon).", "PBEsol+U relaxation (26 atoms, 32 k-points, spin-polarised, 8 steps): 4.9 min on 16 vCPUs (Intel Xeon).", "PBEsol+U single point with band energies, 3 runs (26 atoms, 108 k-points, spin-polarised): from 36 s (bands at 26 k-points) to 2.2 min (bands at 43 k-points) on 16 vCPUs, summing to 4.8 min.", "PBEsol+U DFPT Γ-point phonons, permittivity and Born charges with their ground state (26 atoms, 80 k-points, 96-point k-mesh for the field's response in a reduced basis, spin-polarised): 52 min on 16 vCPUs (AMD EPYC).", "Together these used 17 vCPU-hours."]}}